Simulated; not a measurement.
{"formula": "Y3TiPd12", "space_group": "P4/mmm", "property": "plasma frequency and Fermi velocity", "method": {"name": "r²SCAN", "program": "The DFT code and BoltzTraP2 26.3.1", "known_error": "In our tests on 28 metals, its plasma frequencies missed the measured ones by 13% in the median and were mostly too high, most of all in the magnets Fe and FeSn, at 1.7 and 2.6 times the measured."}, "notes": ["BoltzTraP2 interpolated the bands from 207 irreducible k-points. The sums over the Fermi surface are at 300 K, without spin–orbit coupling. The plasma frequency is Drude's, unscreened. All electrons are taken to have one mean free path λ, which isn't calculated. Correlations that make electrons heavier are left out."], "values": {"plasma_frequency_eV": 3.64, "rms_fermi_velocity_1e5_m_per_s": 5.26, "resistivity_times_mean_free_path_1e-16_ohm_m2": 21.8, "lowest_plasma_frequency_eV": 3.52, "highest_plasma_frequency_eV": 3.69, "resistivity_times_mean_free_path_along_best_axis_1e-16_ohm_m2": 20.6, "resistivity_times_mean_free_path_along_worst_axis_1e-16_ohm_m2": 24.7}, "structure": {"cell": {"a": 4.044, "c": 16.191}, "sites": [["Y", "1a", 0, 0, 0], ["Y", "2g", 0, 0, 0.2556], ["Ti", "1b", 0, 0, 0.5], ["Pd", "1c", 0.5, 0.5, 0], ["Pd", "1d", 0.5, 0.5, 0.5], ["Pd", "2h", 0.5, 0.5, 0.2577], ["Pd", "4i", 0, 0.5, 0.1286], ["Pd", "4i", 0, 0.5, 0.3872]], "relaxed_in": "r²SCAN", "starting_structure": "a calculated one from the Alexandria database"}, "ground_state": {"method": "r²SCAN", "program": "dft", "energy_above_hull_meV_per_atom": 3, "magnetic_order": "none"}, "notes_on_the_results": {"notes": ["The plasma frequency is 3.69 eV in the ab plane and 3.52 along c, with a root mean square of 3.64. On their own k-mesh, these sums have 0.30 states per eV and atom at the Fermi level.", "The resistivity times λ is 20.6 × 10⁻¹⁶ Ω m² in the ab plane and 24.7 along c, with a harmonic mean of 21.8."]}, "run_times": {"this_property": ["r²SCAN single point with band energies, 5 runs (16 atoms, 196 k-points): from 11 s (bands at 40 k-points) to 42 s (bands at 320 k-points) on 16 vCPUs (AMD EPYC), summing to 2.0 min.", "BoltzTraP2, band interpolation and Boltzmann transport, 3 runs (16 atoms, 9 bands): from 7 s (40 irreducible k-points) to 8 s (90 irreducible k-points) on 4 vCPUs (AMD EPYC), summing to 22 s.", "Together these used 34 vCPU-minutes."]}}